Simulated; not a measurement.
{"formula": "GeO2", "space_group": "P2_1/c", "property": "band gap", "method": {"name": "HSE06, without phonons or spin–orbit coupling, but for the values that name the coupling", "program": "dft", "known_error": "In our tests on crystals other than halides to which it gave 4 to 6 eV, HSE06 missed 14 measured band gaps by 0.4 eV on average, nearly always too narrow, and 28 edges of absorption by as much, either way."}, "values": {"band_gap_eV": 4.07, "gap_type": "direct", "valence_top_at": "Γ", "conduction_bottom_at": "Γ", "least_direct_gap_eV": 4.07, "band_gap_with_spin_orbit_eV": 4.07}, "measured": ["Measured on GeO2 (rutile, P42/mnm): band gap 4.68 eV (10 K, optical absorption).", "Measured on GeO2 (rutile, P42/mnm): band gap 4.68 eV.", "Measured on GeO2 (rutile, P42/mnm): optical gap 5.35 eV (direct-allowed transition)."], "structure": {"cell": {"a": 7.348, "b": 4.32, "c": 5.321, "beta": 101.96}, "sites": [["Ge", "2a", 0, 0, 0], ["Ge", "4e", 0.3347, 0.0033, 0.7943], ["O", "4e", 0.1111, 0.7157, 0.2648], ["O", "4e", 0.2221, 0.2291, 0.0345], ["O", "4e", 0.4463, 0.7332, 0.5972]], "relaxed_in": "r²SCAN", "starting_structure": "a calculated one from the Open Quantum Materials Database"}, "ground_state": {"method": "r²SCAN", "program": "dft", "energy_above_hull_meV_per_atom": 29, "band_gap_eV": 2.86, "magnetic_order": "none"}, "notes_on_the_results": {"notes": ["Spin–orbit coupling doesn't change the gap in r²SCAN on this structure, and so is taken not to change HSE06's.", "The remaining notes are on the crystal's structure and ground state.", "The crystal lies 29 meV per atom above another structure of this formula, one from the Materials Project in space group P4_2/mnm."]}, "run_times": {"this_property": ["HSE06 single point with band energies (18 atoms, 64 k-points, bands at 2 k-points): 29 s on 16 vCPUs (AMD EPYC).", "r²SCAN+SOC single point with band energies (18 atoms, 60 k-points, with a search for the band edges over many further k-points): 15 s on 16 vCPUs (AMD EPYC).", "Together these used 12 vCPU-minutes.", "Of these, the runs added for a study of the band edges with spin–orbit coupling (methods run: r²SCAN+SOC) used 4.0 vCPU-minutes.", "A calculation may also rest on runs that weren't added for it."]}}